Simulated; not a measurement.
{"formula": "PtRh5Te12", "space_group": "C2/m", "property": "Bader charges", "method": {"name": "r²SCAN+rVV10, with Bader's analysis of the density", "program": "our DFT code", "known_error": "In our tests on over 100 crystals, our DFT code's and VASP's mean charges of an element differed by 0.01 e in the median, and by about 0.3 e at most, in perchlorates, where our DFT code's match a calculation with all the electrons."}, "notes": ["Sites are numbered by element in the order of the structure's list, and are given only where an element's atoms differ by 0.05 e or more.", "A Bader charge is not an oxidation state: in a salt it's usually smaller, and in an alloy it also counts how the atoms share the space.", "Our own script averages the atoms' charges, and gives any maximum of the density on a bond between two like atoms of a non-metal or metalloid to those atoms.", "Electrons between the atoms, as in an electride, count as an atom's unless the density has a maximum there.", "The values leave out spin–orbit coupling."], "values": {"mean_charges_e": {"Pt": -0.48, "Rh": -0.21, "Te": 0.13}, "charges_of_unlike_sites_e": {"Te1": 0.08, "Te2": 0.17, "Te3": 0.17, "Te4": 0.09}, "mean_basin_volumes_Å3": {"Pt": 20.6, "Rh": 17.5, "Te": 28.7}}, "structure": {"cell": {"a": 6.749, "b": 11.705, "c": 11.672, "beta": 101.06}, "sites": [["Pt", "2a", 0, 0, 0], ["Rh", "2d", 0, 0.5, 0.5], ["Rh", "4g", 0, 0.3333, 0], ["Rh", "4h", 0, 0.1671, 0.5], ["Te", "4i", 0.2068, 0, 0.6218], ["Te", "4i", 0.3789, 0, 0.1227], ["Te", "8j", 0.1282, 0.169, 0.8773], ["Te", "8j", 0.2068, 0.3333, 0.6219]], "relaxed_in": "r²SCAN+rVV10", "starting_structure": "a calculated one from the Alexandria database"}, "ground_state": {"method": "r²SCAN+rVV10", "program": "our DFT code", "energy_above_hull_meV_per_atom": 57, "magnetic_order": "none"}, "run_times": {"this_property": ["Our DFT code, r²SCAN+rVV10 single point with Bader charges (18 atoms, 216 k-points): 50 s on 16 vCPUs (AMD EPYC)."]}}